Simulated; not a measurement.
{"formula": "NH4NaLi2(SO4)2", "space_group": "C2", "property": "relaxed structure and formation energy", "method": {"name": "r²SCAN", "program": "dft", "known_error": "On oxides and halides in our tests, it missed measured formation enthalpies by 0.07 eV per atom and volumes by 1% on average. Its competing phases and elements may have used any of our builds. Put on one zero, their energies agreed within 0.13 meV per atom in nine of ten, but about one magnetic run in fifty ended in another state."}, "notes": ["The hull is built from a list of measured and predicted phases of these elements, in the same method. Most of those were relaxed by a learned potential and then loosely by DFT, which in a few left the potential's cell as it was.", "The formation energy leaves out zero-point energy, which matters with so much hydrogen, and in our tests those of compounds rich in N–H bonds lay 0.06 to 0.19 eV per atom below their measured enthalpies.", "A label such as Na1 counts that element's sites, in the structure's order.", "Our list of phases has no other structure of this formula, so none was compared.", "The gap in r²SCAN is typically 20 to 30% too narrow, by our tests."], "structure": {"cell": {"a": 27.674, "b": 4.963, "c": 8.232, "beta": 91.26}, "sites": [["Na", "2a", 0, 0, 0], ["Na", "4c", 0.1281, 0.9951, 0.1539], ["Li", "4c", 0.064, 0.4637, 0.847], ["Li", "4c", 0.1194, 0.4604, 0.5213], ["Li", "4c", 0.1898, 0.95, 0.4959], ["N", "2b", 0, 0.027, 0.5], ["N", "4c", 0.2128, 0.4718, 0.8457], ["H", "4c", 0.0146, 0.9125, 0.5923], ["H", "4c", 0.0266, 0.1468, 0.4519], ["H", "4c", 0.1883, 0.6265, 0.8285], ["H", "4c", 0.2087, 0.3246, 0.7599], ["H", "4c", 0.2071, 0.3931, 0.9602], ["H", "4c", 0.2471, 0.5502, 0.8391], ["S", "4c", 0.0509, 0.4672, 0.2033], ["S", "4c", 0.1127, 0.9579, 0.7461], ["S", "4c", 0.2072, 0.4568, 0.3123], ["O", "4c", 0.0006, 0.3672, 0.1949], ["O", "4c", 0.0524, 0.7635, 0.1925], ["O", "4c", 0.065, 0.841, 0.7832], ["O", "4c", 0.0731, 0.3727, 0.359], ["O", "4c", 0.0779, 0.3476, 0.0667], ["O", "4c", 0.1074, 0.2518, 0.7159], ["O", "4c", 0.1312, 0.8292, 0.5961], ["O", "4c", 0.1473, 0.9106, 0.8817], ["O", "4c", 0.1813, 0.327, 0.4482], ["O", "4c", 0.1897, 0.7374, 0.2942], ["O", "4c", 0.1972, 0.3002, 0.1619], ["O", "4c", 0.2404, 0.956, 0.6531]], "relaxed_in": "r²SCAN", "before_relaxation": {"source": "a measured one from the Crystallography Open Database", "space_group": "C2", "cell": {"a": 27.744, "b": 4.952, "c": 8.21, "beta": 91.25}, "sites": [["Na", "2a", 0, 0, 0], ["Na", "4c", 0.128, 0.9955, 0.1572], ["Li", "4c", 0.064, 0.4643, 0.8453], ["Li", "4c", 0.1196, 0.463, 0.5218], ["Li", "4c", 0.1906, 0.9532, 0.4991], ["N", "2b", 0, 0.0095, 0.5], ["N", "4c", 0.2111, 0.4611, 0.8406], ["H", "4c", 0.0101, 0.9043, 0.5812], ["H", "4c", 0.0233, 0.1174, 0.4694], ["H", "4c", 0.1937, 0.609, 0.8194], ["H", "4c", 0.2078, 0.3121, 0.7814], ["H", "4c", 0.2079, 0.4252, 0.9468], ["H", "4c", 0.2414, 0.5208, 0.8451], ["S", "4c", 0.0505, 0.4646, 0.2058], ["S", "4c", 0.1134, 0.9588, 0.7489], ["S", "4c", 0.2069, 0.4572, 0.3114], ["O", "4c", 0.0003, 0.3679, 0.2024], ["O", "4c", 0.0521, 0.7595, 0.1945], ["O", "4c", 0.0658, 0.8421, 0.7844], ["O", "4c", 0.0739, 0.369, 0.3588], ["O", "4c", 0.0757, 0.3436, 0.0675], ["O", "4c", 0.108, 0.251, 0.7171], ["O", "4c", 0.1318, 0.8288, 0.6], ["O", "4c", 0.1475, 0.9157, 0.885], ["O", "4c", 0.1819, 0.3288, 0.4493], ["O", "4c", 0.1912, 0.7404, 0.2982], ["O", "4c", 0.1949, 0.3077, 0.1608], ["O", "4c", 0.2408, 0.9481, 0.6589]]}}, "values": {"formation_energy_eV_per_atom": -1.55, "energy_above_hull_meV_per_atom": 0, "cohesive_energy_eV_per_atom": 4.16, "band_gap_eV": 5.96, "gap_is_direct": false, "least_direct_gap_eV": 6.04, "density_g_per_cm3": 2.18, "volume_Å3_per_atom": 10.47, "magnetic_order": "none", "dimensions_of_bonding": 3, "is_polar": true, "nearest_neighbours_Å": {"N–H": 1.02, "S–O": 1.47, "Li–O": 1.87, "Na–O": 2.34}, "neighbours": {"Na1": "8 O (4 at 2.43, 2 at 2.68 and 2 at 2.81 Å)", "Na2": "6 O (5 at 2.34 to 2.44 and 1 at 2.97 Å) [1 more O at 3.25 Å]", "Li1, Li2 and Li3": "4 O at 1.87 to 1.97 Å [LiO₄ tetrahedron, angles 102 to 125°]", "N1 and N2": "4 H at 1.02 to 1.04 Å", "H1 and H4": "1 N at 1.02 Å, facing 1 O at 2.11 to 2.22 Å (N–H···O 146 to 153°)", "H2, H3, H5 and H6": "1 N at 1.03 to 1.04 Å, facing 1 O at 1.75 to 1.98 Å (N–H···O 158 to 178°)", "S1, S2 and S3": "4 O at 1.47 to 1.49 Å", "O1, O3 and O10": "1 S at 1.48 Å, 1 Li at 1.87 to 1.97 Å and 1 Na at 2.41 to 2.68 Å", "O2": "1 S at 1.47 Å and 2 Na at 2.42 and 2.43 Å", "O4": "1 S at 1.49 Å, 1 Li at 1.88 Å and 1 Na at 2.97 Å", "O5": "1 S at 1.49 Å, 1 Li at 1.93 Å and 2 Na at 2.34 and 2.81 Å", "O6, O7 and O9": "1 S at 1.49 Å and 2 Li at 1.93 to 1.96 Å", "O8 and O11": "1 S at 1.47 to 1.48 Å and 1 Na at 2.35 to 2.44 Å", "O12": "1 S at 1.47 Å and 1 Li at 1.89 Å"}, "shortest_distances_of_other_pairs_Å": {"Li–Li": 3.12, "Na–S": 3.17, "Na–Li": 3.18, "Na–Na": 3.74}, "lowest_mixture_of_other_formulas": [{"formula": "NH4LiSO4", "space_group": "Pna2_1", "share_of_atoms": 0.611, "formation_energy_eV_per_atom": -1.257, "structure_is_from": "the Materials Project"}, {"formula": "NaLiSO4", "space_group": "P31c", "share_of_atoms": 0.389, "formation_energy_eV_per_atom": -2.009, "structure_is_from": "the Materials Project"}], "energy_above_that_mixture_meV_per_atom": -1}, "measured": ["Measured at 173 K: a = 27.744 Å, b = 4.952 Å, c = 8.210 Å and β = 91.25° (Li et al., Journal of the American Chemical Society, 2019; COD 4128533). The relaxed volume is 0.2% larger. In the measured cell, the relaxed fractional coordinates put every atom but H within 0.09 Å of its measured place, and every H within 0.23 Å. A measured place of H is often rough, above all where it was found with X-rays, which hardly see H and put it too near the atom that it is bonded to.", "Measured: volume 10.44 Å³/atom (173 K, diffraction)."], "notes_on_the_results": {"notes": ["DFT reaches this structure both by itself and after a learned potential has taken the relaxation's first steps. No distortion of lower symmetry was looked for, except any that an order of spins or orbitals brings, so the crystal may be unstable against one.", "Through its 8 O, Na1 shares edges with 2 Na, 2 Li and 2 S, and corners with 2 Li and 4 S. Through its 6 O, Na2 shares edges with 1 Na and 1 S, and corners with 3 Li and 4 S. Through its 4 O, Li1 shares an edge with 1 Na, and corners with 2 Na, 1 Li (Li–O–Li 107°) and 4 S. Through its 4 O, Li2 shares corners with 1 Na, 3 Li (Li–O–Li 107 to 112°) and 4 S. Through its 4 O, Li3 shares corners with 1 Na, 2 Li (Li–O–Li 107 to 112°) and 4 S. Through its 4 O, S1 shares edges with 2 Na, and corners with 2 Na and 3 Li. Through its 4 O, S2 shares corners with 2 Na and 5 Li. Through its 4 O, S3 shares corners with 2 Na and 4 Li. That count leaves out N.", "The formation energy is relative to bcc Na, bcc Li, N₂ molecules, H₂ molecules, orthorhombic S₈ and O₂ molecules.", "The relaxed crystal is itself among the listed phases, and the Materials Project or the COD lists a sample in its space group.", "No moments survive from a start with parallel spins.", "The band gap is indirect, from the zone-boundary point k = (0.5, 0.5, 0) to Γ. The least direct gap lies at Γ. Here k is in the reciprocal axes of the conventional cell."]}, "run_times": {"relaxation_and_ground_state": ["The learned potential PET-MAD, first guess at the structure, which DFT may not use (54 atoms): 43 s on 4 vCPUs (AMD EPYC).", "r²SCAN single point, 2 runs (54 atoms, 25 k-points, spin-polarised): 19 to 22 s each on 16 vCPUs (AMD EPYC).", "r²SCAN relaxation, 4 runs (54 atoms): from 10 s (15 k-points, 3 steps) to 34 s (25 k-points, 7 steps) on 16 vCPUs (AMD EPYC), summing to 95 s.", "r²SCAN single point with band energies, 3 runs (54 atoms, 25 k-points): from 21 s (bands at 20 k-points) to 49 s (bands at 75 k-points) on 16 vCPUs (AMD EPYC), summing to 93 s.", "Together these used 64 vCPU-minutes."]}}